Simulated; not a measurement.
{"material": "amorphous SiO₂/largely crystalline HfO₂ with an oxide layer of 50% Ge and 50% Lu", "family": "dipole layers between amorphous silica and largely crystalline hafnia", "design": {"dopant": "Ge", "codopant": "Lu", "share": 50}, "added_cations_1e14_per_cm2": {"Ge": 3.63, "Lu": 3.63}, "method": "Learned potentials made this structure. NEP89 quenched the two films, and PET-MAD relaxed them, and then, with every mass set to 25 u, melted the middle of the stack at 5000 K, held it at 3200 K for 4.5 ps, cooled it to 1400 K in 9 ps and then to 100 K, and relaxed it. r²SCAN in our DFT code at 500 eV (PAW, Γ point, dipole correction) then relaxed it for up to 12 steps, towards 0.12 eV/Å. Atoms tagged 0 stayed where the potentials put them, and those tagged 2 moved as one body. The undoped stacks' and crystalline oxides' values were calculated beforehand in our DFT code, with the same PAW files. A threshold shift is the vacuum step of a blank, which is the same stack with a layer of HfO₂, less this stack's.", "check_against_measurements": {"summary": "This method missed its check against measured shifts twice. At first, against the stack with no layer, only three of La, Al, Y, Mg and Sc had the right sign, where four were asked. The blank was brought in after that, and Ti, Ta, Sr and three lanthanides were tried, the last with Y standing in for them in the melt. Differences between layers were then 0.32 V off (root mean square), where 0.25 was allowed and predicting no change gives 0.44. Against the blank, ten of the 11 shifts were too negative, and two of the three measured as positive weren't reproduced. The most negative shift was about twice the largest reported for it, and for the four new elements with negative measured shifts, differences were no better than predicting none. So the check supports a large change's direction, and not its size. Most measured doses are unknown, and two values are inferred from abstracts. The other elements, and the gap, thickness and energy, are unchecked.", "properties": {"threshold shift": {"bar": "missed, with differences between layers 0.32 V off, where 0.25 was allowed and predicting no change gives 0.44, and two of three measured positive shifts not reproduced", "least_change_taken_as_resolved": "0.75 V"}}}, "limits": "There is no silicon channel, gate metal or fixed charge, and the layer was put at the interface by hand. The potentials have no explicit long-range electrostatics. PET-MAD's energies favour large dipoles more than r²SCAN's do, so it probably exaggerates differences between layers. The slab's free faces can set its gap. The melt's height is fixed by an assumed volume for each oxide, which the added thickness mostly repeats.", "zero_of_the_shifts": "The blank only adds HfO₂ to HfO₂, which should shift nothing, yet its vacuum step lies 0.26 ± 0.05 V from that of the stack with no layer, for an unknown cause. So the zero of these shifts is unsure by about that much, and those from the blank were mostly more negative than the measured ones. This layer's mean shift is negative from the blank and positive from the stack with no layer, so the calculation doesn't show which way it moves a threshold.", "cells": 124, "threshold_shift_V": {"mean": -0.124, "standard_error": 0.075}, "added_thickness_angstrom": {"mean": 2.583, "standard_error": 0.027}, "slab_gap_r2SCAN_plus_HSE06_opening_eV": {"mean": 4.771, "standard_error": 0.051}, "energy_per_cation_from_crystalline_oxide_eV": {"mean": 0.228, "standard_error": 0.033}, "single_cells_shifts_V": [1.05, -1.96, 0.21, -1.16, 0.03, 0.96, -0.97, -0.24, 0.46, -1.51, 0.58, -0.22, 0.04, -3.24, 0.7, 1.58, -0.76, -0.4, -0.1, 0.56, -0.67, -0.38, -0.32, 0.28, -0.19, 0.32, -0.17, -0.7, -0.92, 0.68, 0.49, 0.44, 0.68, 0.38, 0.46, -0.03, 0.63, 1.42, 0.93, -0.56, -0.69, 0.01, 0.81, 1.65, 0.53, 1.35, -0.27, -1.43, -2.7, 0.61, 0.7, 0.07, 0.09, 0.93, 0.36, -0.16, -0.28, 1.04, -0.65, 0.94, -0.47, 1.06, 0.24, -1.06, -0.34, -1.15, -0.0, -0.54, 0.87, 0.11, -0.0, -1.02, -0.23, -1.6, -0.97, -0.92, -0.96, -1.48, 0.87, -0.87, -0.79, -0.04, 0.34, -0.4, -1.46, 0.2, 0.53, -0.05, -0.04, -0.83, -0.07, -0.53, 0.29, -0.15, -1.21, -1.4, 0.15, -1.24, -0.89, 0.27, 0.4, -0.09, -0.23, -1.92, 0.36, 0.05, 0.55, -0.59, -1.0, 0.73, 0.38, 0.49, 0.68, -1.14, -0.7, 0.11, 0.83, 0.32, 0.09, -0.06, 0.2, -0.7, -0.07, 0.43], "report": "Means over 124 cells, each ± its standard error. Learned potentials melted, quenched and relaxed them, and r²SCAN relaxed their middles further.\nLeft out: 4 because the gap was under 0.2 eV.\nThreshold shift from the blank: −0.12 ± 0.08 V. Single cells scatter by 0.84 V, with quartiles of −0.69, −0.04 and +0.46 V.\nThat is a dipole of −0.05 ± 0.03 D for each added cation, counted positive where the hafnia's side is positive.\nFrom the stack with no layer, the shift would be +0.14 ± 0.08 V. The check against measurements didn't settle which zero is better. The two zeros give opposite signs here.\nFormal ionic charges on the same atoms, with no electronic screening, would give −0.02 ± 0.32 V from the blank.\nIn 4 of the cells, HSE06 at fixed atoms moves the shift by −0.01 ± 0.02 V. That isn't included.\nNo measured shift was compared for Ge.\nNo measured shift was compared for Lu.\nGe: effective coordination number 4.1, with Ge–O bonds of 1.77 Å. Of its oxygens, 29% also bind Si and 53% Hf. Its depths have a standard deviation of 2.0 Å.\nLu: effective coordination number 5.1, with Lu–O bonds of 2.20 Å. Of its oxygens, 39% also bind Si and 58% Hf. Its depths have a standard deviation of 1.9 Å.\nAgainst the stack with no layer, Si–O–Si bridges change by −2.3 ± 0.2 a cell, and oxygens on just one Si by +4.7 ± 0.4. Against the blank, whose HfO₂ itself opens about two bridges, they change by −0.3 ± 0.2 and +0.6 ± 0.4.\nCells with an O–O bond: 1.\nThickness added to the stack with no layer: +2.58 ± 0.03 Å. The melt was held 2.54 Å taller, by an assumed 35.0 Å³ for each added cation with its oxygen, so this thickness mostly repeats an input.\nGap of the whole slab: 4.77 ± 0.05 eV, against 5.09 in the blank. It is r²SCAN's mean of 3.71 eV, plus the 1.06 eV that HSE06 adds in 4 of the cells.\nIn r²SCAN the highest filled state lies 92% on O, with 27% in the two unmelted outer layers. In r²SCAN the lowest empty state lies 51% on O, 32% on Hf, 11% on Ge, with 38% in the two unmelted outer layers. A state's shares are as our DFT code divides it among the atoms, and another division would give other shares.\nEnergy to take in a cation from GeO₂ (space group 136, relaxed in r²SCAN in VASP) and Lu₂O₃ (space group 206, relaxed in r²SCAN in VASP): +0.23 ± 0.03 eV. It includes what the fast quench leaves in the glass.\nr²SCAN's root mean square force on the melted atoms was 0.20 eV/Å before it relaxed them. The largest force left in a cell has a median of 0.10 eV/Å, and is at most 5.82.", "run_times": ["melt and quench of 2 cells with the learned potential PET-MAD, 64 runs (166 atoms): 2,081 to 5,269 s each on 4 vCPUs (AMD EPYC, Intel Xeon).", "r²SCAN relaxation in our DFT code, 128 runs (166 atoms): 111 to 739 s each on 16 vCPUs (AMD EPYC, Intel Xeon).", "HSE06 single point in our DFT code, 4 runs (166 atoms): 415 to 2,049 s each on 16 vCPUs (AMD EPYC, Intel Xeon)."]}